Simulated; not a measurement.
{"formula": "GeTeSe", "space_group": "P1", "property": "band gap under pressure", "method": {"name": "r²SCAN+rVV10, from cells of slightly less and more volume with the shape and atoms relaxed, at 0 K", "program": "dft", "known_error": "In our tests of r²SCAN on nine mostly stiff crystals without moments, the gap's dE/d ln V was on average 1.0 eV from the measured one and its dE/dP 7 meV per GPa, though a soft crystal's error per GPa can be many times that."}, "notes": ["Its molecules, chains or layers are only weakly bound to one another, so the modulus, and any slope per GPa, is rough.", "The slopes leave out spin–orbit coupling, which can change them."], "caution": "Some of these results are doubtful; see the notes after them.", "structure": {"cell": {"a": 3.849, "b": 6.477, "c": 7.692, "alpha": 97.2, "beta": 102.47, "gamma": 90.5}, "sites": [["Ge", "1a", 0, 0, 0], ["Ge", "1a", 0.1528, 0.5751, 0.292], ["Te", "1a", 0.0392, 0.1877, 0.3216], ["Te", "1a", 0.4128, 0.1046, 0.8005], ["Se", "1a", 0.02, 0.6314, 0.9882], ["Se", "1a", 0.7349, 0.7234, 0.4626]], "relaxed_in": "r²SCAN+rVV10", "starting_structure": "a calculated one from the Alexandria database"}, "values": {"gap_slope_with_pressure_meV_per_GPa": -105, "gap_slope_with_log_volume_eV": 2.07, "least_direct_gap_slope_with_log_volume_eV": -0.04, "hydrostatic_bulk_modulus_GPa": 19.6}, "ground_state": {"method": "r²SCAN+rVV10", "program": "dft", "energy_above_hull_meV_per_atom": 72, "band_gap_eV": 0.44, "band_gap_with_spin_orbit_eV": 0.42, "magnetic_order": "none"}, "notes_on_the_results": {"notes": ["With 2% less and more volume (steps of 0.02 in ln V), and the shape and atoms relaxed, the pressure changes by +0.42 and −0.36 GPa, which is a bulk modulus of 19.6 GPa. Each 1% of volume changes a by 0.14%, b by 0.23% and c by 0.68%, and the angles too.", "The r²SCAN+rVV10 gap changes by −45 meV when squeezed and by +38 meV when stretched, so dE/d ln V is 2.07 eV and dE/dP is −105.4 meV per GPa.", "The least direct gap changes by +2 meV when squeezed and by 0 meV when stretched, so its dE/d ln V is −0.04 eV and its dE/dP is 1.9 meV per GPa. The two sides differ, so that slope is rough.", "A slope of under 1 eV in the volume is within the method's error, so even its sign is unsure.", "The remaining notes are on the crystal's structure and ground state.", "In r²SCAN+rVV10, a gap as narrow as this crystal's is often half the real one, or less."]}, "run_times": {"this_property": ["r²SCAN+rVV10 relaxation in a fixed cell, 11 runs (6 atoms, 224 k-points): from 7 s (1 step) to 93 s (6 steps) on 16 vCPUs, summing to 6.0 min.", "r²SCAN+rVV10 single point with band energies, 3 runs (6 atoms, 128 k-points): from 6 s (bands at 104 k-points) to 23 s (bands at 111 k-points) on 16 vCPUs, summing to 47 s.", "Together these used 1.8 vCPU-hours."]}}